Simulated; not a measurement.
{"formula": "FeCo3", "space_group": "Fm-3m", "property": "vacancy", "of": {"defect": "Fe vacancy", "charge": 0}, "method": {"name": "r²SCAN supercell, relaxed in a fixed cell", "program": "dft", "known_error": "In 25 pure metals the vacancy's energy was 0.3 eV from the measured one on average and up to 1.1 eV off; no alloy or metallic compound was checked, and of magnetic compounds only two oxides, whose O vacancies were 0.3 and 0.9 eV too high."}, "notes": ["It is in a ferromagnetic supercell of 64 atoms that repeats every 9.8 Å.", "In the compound the chemical potential of Fe is at most its element's, and wherever it is lower, the vacancy costs less by as much.", "The remaining notes are on the crystal's structure and ground state.", "r²SCAN puts the magnetic metals Cr, Fe and Co too low in energy beside many of their compounds, so one that has been made can seem unstable, most of all where that element is among its competing phases.", "r²SCAN can give a metal moments that are too large, or that the real one lacks, and can choose the wrong order."], "values": {"formation_energy_with_its_atom_put_in_its_element_eV": 1.95, "the_same_with_no_atom_moved_eV": 2.03, "element_as": "ferromagnetic bcc Fe (space group Im-3m)", "change_of_net_moment_muB": -2.7}, "structure": {"cell": {"a": 5.634}, "sites": [["Fe", "4a", 0, 0, 0], ["Co", "4b", 0.5, 0.5, 0.5], ["Co", "8c", 0.25, 0.25, 0.25]], "relaxed_in": "r²SCAN", "starting_structure": "an ordered model of a disordered alloy, made by putting other elements into a structure from the Materials Project or the Crystallography Open Database and relaxing it with the learned potential PET-OMat"}, "ground_state": {"method": "r²SCAN", "program": "dft", "energy_above_hull_meV_per_atom": 29, "magnetic_order": "ferromagnetic"}, "notes_on_the_results": {"notes": ["Relaxing moves the nearest atoms: 14 Co by 0.03 Å inwards on average.", "A learned potential (PET-OMat) gave DFT its first guess. It also pushed the atoms around this vacancy to look for other minima, and the lowest that it reached in that way led DFT to a higher form. Also relaxed: the same site from a pushed guess, 1.06 eV higher (its largest move is Co's 0.88 Å and its shortest new contact is Co–Co at 2.54 Å)."]}, "run_times": {"this_property": ["The learned potential PET-OMat, relaxations of a supercell with a vacancy (63 atoms, 1 defect position): 43 s on 16 vCPUs (AMD EPYC).", "r²SCAN relaxation in a fixed cell, 3 runs (3×3×3 k-mesh, spin-polarised): from 37 s (64 atoms, 4 steps) to 90 s (63 atoms, 6 steps) on 16 vCPUs (AMD EPYC), summing to 2.9 min.", "r²SCAN single point, 2 runs (4 atoms, spin-polarised): 5 s (432 k-points) and 10 s (3,456 k-points) on 4 vCPUs (AMD EPYC).", "r²SCAN single point, 2 runs (63 atoms, spin-polarised): 28 s (3×3×3 k-mesh) and 2.0 min (6×6×6 k-mesh) on 16 vCPUs (AMD EPYC).", "Together these used 98 vCPU-minutes.", "Its runs, timed or not, include those on the perfect crystal, but not any shared ones behind its element's energy."]}}